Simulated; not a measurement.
{"formula": "SrCaCu2O4", "space_group": "I4/mmm", "property": "lattice thermal conductivity", "of": {"temperature_K": 300}, "method": {"name": "harmonic phonons by finite displacements in r²SCAN", "program": "Our DFT code for the forces and phonopy 4.13 for the interpolation, with our own scripts for the force constants and sums", "known_error": "In our tests of r²SCAN, 11 of 136 crystals with a measured structure had an imaginary mode, and in 7 crystals whose lowest mode was at 20i to 73i cm⁻¹, VASP's lay within 9 cm⁻¹ of it."}, "notes": ["The remaining notes are on the crystal's structure and ground state.", "r²SCAN can choose the wrong magnetic order, or give one to a crystal that really has none."], "caution": "Some of these results are doubtful; see the notes after them.", "structure": {"cell": {"a": 5.484, "c": 6.623}, "sites": [["Sr", "2a", 0, 0, 0], ["Ca", "2b", 0, 0, 0.5], ["Cu", "4d", 0, 0.5, 0.25], ["O", "8f", 0.25, 0.25, 0.25]], "relaxed_in": "r²SCAN", "starting_structure": "a calculated one from the Alexandria database"}, "values": {"conductivity_W_per_m_K": null}, "ground_state": {"method": "r²SCAN", "program": "our DFT code", "energy_above_hull_meV_per_atom": 26, "magnetic_order": "antiferromagnetic"}, "notes_on_the_results": {"notes": ["No conductivity was calculated, since the Boltzmann equation needs every phonon to be real.", "With so small a gap the electrons are smeared by 0.15 eV, as a metal's are, which can put some of them across it.", "There are imaginary modes at 1 of the 4 wavevectors that were calculated. The lowest calculated mode is 91i cm⁻¹ at Γ. It has 100% of its kinetic energy on O. O moves furthest. So the crystal would distort at 0 K, unless zero-point motion prevents it. Heat can make such a structure stable, which harmonic phonons can't show.", "The remaining notes are on the crystal's structure and ground state.", "Without a U, the gap in r²SCAN of a compound with moments on an open d shell can be several times too narrow."]}, "run_times": {"this_property": ["Our DFT code, r²SCAN single point (8 atoms, 10×10×10 k-mesh, spin-polarised): 60 s on 4 vCPUs (AMD EPYC).", "Our DFT code, r²SCAN single point, 25 runs (spin-polarised): from 31 s (8 atoms, 10×10×10 k-mesh) to 82 s (16 atoms, 500 k-points) on 16 vCPUs (AMD EPYC), summing to 24 min.", "phonopy, phonon spectrum and thermal properties from given force constants (8 atoms): 2 s on 4 vCPUs (AMD EPYC).", "phonopy, phonon density of states from given force constants (8 atoms): 2 s on 4 vCPUs (AMD EPYC).", "Together these used 6.4 vCPU-hours."]}}